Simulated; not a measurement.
{"formula": "Na4CaSi2Te6", "space_group": "C2", "property": "spin–orbit splittings at the band edges", "method": {"name": "r²SCAN with spin–orbit coupling", "program": "dft", "known_error": "In our tests on 11 semiconductors with no atom heavier than tellurium, r²SCAN's split-off energies were typically 5% under the measured ones (in Carrier and Wei, arXiv:cond-mat/0403409), while its gaps are usually too narrow, and its spin splittings have had only one test against measurement (Sakano et al., arXiv:1205.3005)."}, "notes": ["The bands, and so the gap, were made self-consistent with spin–orbit coupling, with no atom moved.", "Coordinates of k are in the reciprocal axes of the conventional cell.", "The remaining notes are on the crystal's structure and ground state.", "The gap in r²SCAN+rVV10 is typically 20 to 30% too narrow, by our tests.", "With spin–orbit coupling a gap in r²SCAN+rVV10 is usually too narrow, so it needn't be nearer the real one than the gap without."], "structure": {"cell": {"a": 7.537, "b": 13.039, "c": 8.341, "beta": 107.5}, "sites": [["Na", "2a", 0, 0, 0], ["Na", "2a", 0, 0.3266, 0], ["Na", "2a", 0, 0.6615, 0], ["Na", "2b", 0, 0.1628, 0.5], ["Ca", "2b", 0, 0.4954, 0.5], ["Si", "4c", 0.0484, 0.8295, 0.6473], ["Te", "4c", 0.2343, 0.6684, 0.7419], ["Te", "4c", 0.2375, 0.8326, 0.2577], ["Te", "4c", 0.2444, 0.9868, 0.7426]], "relaxed_in": "r²SCAN+rVV10", "starting_structure": "a guess, made by putting other elements into another crystal's structure, and relaxing or resizing it with learned potentials"}, "values": {"r²SCAN_gap_without_the_coupling_eV": 2.3, "r²SCAN_gap_with_the_coupling_eV": 2.14, "valence_top_at": "near k = (0, 0, 0.08)", "conduction_bottom_at": "near k = (0.65, 0, −0.02)", "valence_spin_splitting_meV": 22, "valence_spin_splitting_coefficient_α_eV_Å": 0.17, "conduction_spin_splitting_meV": 27}, "ground_state": {"method": "r²SCAN+rVV10", "program": "dft", "energy_above_hull_meV_per_atom": 0, "magnetic_order": "none"}, "notes_on_the_results": {"notes": ["Without the coupling, neither edge is a threefold level that lies clear of the other bands, so no split-off energy is given.", "Spins at the valence edge: the band's two branches lie 22 meV apart. The edge lies 0.066 Å⁻¹ from Γ, where time reversal makes them meet, and 6.8 meV higher than the band there. Near Γ they part by 2αk, with a linear coefficient α of 0.17 eV Å roughly along [0 0 1] and next to nothing across it. The spins keep mostly to one axis, roughly along [1 0 3]. Their component along it makes up 100% of their squared length, with each direction of k weighted by its splitting squared. Rashba's pattern makes up 1% of the spins' squared length, with the same weights.", "Spins at the conduction edge: the band's two branches lie 27 meV apart, with their spins roughly along [1 0 2]. The edge is a valley away from the k-points at which time reversal makes them meet, so it has no linear coefficient. Of such points the band comes nearest to the edge at the zone-boundary point k = (0, 1, 0), 347 meV higher, near which its branches part by 2αk, with α of 0.15 eV Å roughly along [1 0 0] and next to nothing across it."]}, "run_times": {"this_property": ["r²SCAN single point, 2 runs (13 atoms): 22 s (3×3×3 k-mesh) and 55 s (100 k-points) on 4 vCPUs (Intel Xeon).", "r²SCAN single point with band energies (13 atoms, 3×3×3 k-mesh, bands at 78 k-points): 11 s on 16 vCPUs (AMD EPYC).", "r²SCAN single point with band energies (13 atoms, 3×3×3 k-mesh, bands at 26 k-points): 47 s on 4 vCPUs (Intel Xeon).", "r²SCAN+SOC single point with band energies (13 atoms, 3×3×3 k-mesh, with a search for the band edges over many further k-points): 82 s on 16 vCPUs (Intel Xeon).", "Together these used 33 vCPU-minutes."]}}